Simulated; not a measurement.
{"formula": "C10H12O4", "space_group": "P2_1", "property": "Bader charges", "method": {"name": "r²SCAN+rVV10, with Bader's analysis of the density", "program": "our DFT code", "known_error": "In our tests on over 100 crystals, our DFT code's and VASP's mean charges of an element differed by 0.01 e in the median, and by about 0.3 e at most, in perchlorates, where our DFT code's match a calculation with all the electrons."}, "notes": ["Sites are numbered by element in the order of the structure's list, and are given only where an element's atoms differ by 0.05 e or more.", "A Bader charge is not an oxidation state: in a salt it's usually smaller, and in an alloy it also counts how the atoms share the space.", "Our own script averages the atoms' charges, and gives any maximum of the density on a bond between two like atoms of a non-metal or metalloid to those atoms.", "The remaining notes are on the crystal's structure and ground state.", "In a crystal of molecules, the gap in r²SCAN+rVV10 was typically 35 to 45% narrower than by G₀W₀ in our tests."], "structure": {"cell": {"a": 5.272, "b": 10.737, "c": 8.146, "beta": 107.55}, "sites": [["C", "2a", 0.0625, 0, 0.0656], ["C", "2a", 0.1109, 0.2167, 0.6757], ["C", "2a", 0.162, 0.2254, 0.18], ["C", "2a", 0.1803, 0.052, 0.3889], ["C", "2a", 0.1985, 0.0879, 0.214], ["C", "2a", 0.3151, 0.1141, 0.7005], ["C", "2a", 0.3413, 0.958, 0.0799], ["C", "2a", 0.3499, 0.303, 0.3223], ["C", "2a", 0.37, 0.2614, 0.5026], ["C", "2a", 0.3864, 0.1209, 0.533], ["H", "2a", -0.0221, 0.0742, 0.3904], ["H", "2a", 0.0323, 0.5486, 0.0553], ["H", "2a", 0.0465, 0.7465, 0.8324], ["H", "2a", 0.0692, 0.4292, 0.91], ["H", "2a", 0.1914, 0.2477, 0.0565], ["H", "2a", 0.202, 0.9516, 0.4078], ["H", "2a", 0.2346, 0.0251, 0.7258], ["H", "2a", 0.2957, 0.4016, 0.3061], ["H", "2a", 0.4135, 0.5875, 0.4551], ["H", "2a", 0.4845, 0.1389, 0.812], ["H", "2a", 0.4621, 0.8066, 0.4045], ["H", "2a", 0.4486, 0.7965, 0.6891], ["O", "2a", 0.056, 0.7305, 0.2515], ["O", "2a", 0.1336, 0.2963, 0.5529], ["O", "2a", 0.4473, 0.8801, 0.0175], ["O", "2a", 0.4661, 0.0427, 0.2014]], "relaxed_in": "r²SCAN+rVV10", "starting_structure": "a measured one from the Crystallography Open Database"}, "values": {"mean_charges_e": {"C": 0.4, "H": 0.06, "O": -1.17}, "charges_of_unlike_sites_e": {"C1": -0.06, "C2": 1.63, "C3": 0.01, "C4": 0.01, "C5": 0.35, "C6": -0.03, "C7": 1.64, "C8": 0.02, "C9": 0.39, "C10": 0.04, "H1": 0.03, "H2": 0.08, "H3": 0.04, "H4": 0.12, "H5": 0.06, "H6": 0.04, "H7": 0.06, "H8": 0.02, "H9": 0.03, "H10": 0.08, "H11": 0.07, "H12": 0.04, "O1": -1.25, "O2": -1.12, "O3": -1.25, "O4": -1.06}, "mean_basin_volumes_Å3": {"C": 7.3, "H": 6.5, "O": 16.9}}, "ground_state": {"method": "r²SCAN+rVV10", "program": "our DFT code", "energy_above_hull_meV_per_atom": 176, "magnetic_order": "none"}, "notes_on_the_results": {"notes": ["The remaining notes are on the crystal's structure and ground state.", "Its volume ends 7% smaller than in the measured structure from which it began. The calculation leaves out thermal and zero-point expansion."]}, "run_times": {"this_property": ["Our DFT code, r²SCAN+rVV10 single point with Bader charges (52 atoms, 108 k-points): 22 s on 16 vCPUs (AMD EPYC)."]}}